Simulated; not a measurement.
{"formula": "LaMg2ZnP3", "space_group": "P6_3/mmc", "property": "surface energy and band edges", "of": {"face": "(0 0 0 1)", "terminations": ["ZnP, with Mg at 2.53 Å beneath it as cut", "Mg, with P at 1.06 Å beneath it as cut"]}, "method": {"name": "r²SCAN on a slab", "program": "dft"}, "notes": ["The cut breaks 6.8 Mg–P (2.53 Å) bonds per nm², for the two new faces together.", "The slab's two sides differ, so its energy and stress are their means, and any pair of numbers is in the order of the terminations.", "The slab is bare and stoichiometric. A learned potential (PET-OMat) chose its cut."], "caution": "Some of these results are doubtful; see the notes after them.", "values": {"mean_surface_energy_J_per_m2": null, "ionisation_energy_eV": null, "electron_affinity_eV": null}, "structure": {"cell": {"a": 4.13, "c": 21.55}, "sites": [["La", "2a", 0, 0, 0], ["Mg", "4f", "1/3", "2/3", 0.6328], ["Zn", "2c", "1/3", "2/3", 0.25], ["P", "2d", "1/3", "2/3", 0.75], ["P", "4f", "1/3", "2/3", 0.0834]], "relaxed_in": "r²SCAN", "starting_structure": "a calculated one, made by putting other elements into a structure from the Materials Project or the Crystallography Open Database and relaxing it with the learned potential PET-OMat", "slab": {"atoms": 28, "thickness_A": 43.1, "surface_cell": {"a": 4.13, "b": 4.13, "gamma": 120.0}}}, "ground_state": {"method": "r²SCAN", "program": "dft", "energy_above_hull_meV_per_atom": 0, "magnetic_order": "none"}, "notes_on_the_results": {"notes": ["As cut, the slab seems to have an electric field inside, from a polar cut or from charge that passes between its sides, and it wasn't relaxed. Another termination of this face needn't have one. Such a field tilts a slab's levels, and makes its energy depend on its thickness. So its figures are unreliable, and none is given as a value.", "The remaining notes are on the crystal's structure and ground state.", "At its size, the gap in r²SCAN is typically 20 to 40% too narrow, by our tests, and can be under half the real one."], "on_the_method": {"known_error": "None applies, since it gives no value."}}, "run_times": {"this_property": ["The learned potential PET-OMat, first guess at the structure, which DFT may not use (14 atoms): 9 s on 4 vCPUs (Intel Xeon).", "The learned potential PET-OMat, screening and relaxations of candidate slabs, 4 runs (at most 128 atoms): from 35 s (1 face) to 5.5 min (14 faces) on 16 vCPUs (AMD EPYC), summing to 8.9 min.", "r²SCAN relaxation in a fixed cell, 6 runs (cell with vacuum): from 36 s (42 atoms, 12 k-points, 8 steps) to 80 s (70 atoms, 6 k-points, 6 steps) on 16 vCPUs (Intel Xeon), summing to 5.6 min.", "r²SCAN single point, 16 runs: from 13 s (14 atoms, 784 k-points) to 7.5 min (70 atoms, 42 k-points, cell with vacuum) on 16 vCPUs, summing to 23 min.", "r²SCAN single point, 6 runs: from 11 s (14 atoms, 98 k-points) to 42 s (14 atoms, 140 k-points) on 4 vCPUs (Intel Xeon), summing to 3.1 min.", "r²SCAN single point with band energies, 3 runs (cell with vacuum): from 99 s to 2.5 min (both of those: 70 atoms, 14 k-points, bands at 15 k-points) on 16 vCPUs (Intel Xeon), summing to 6.3 min.", "r²SCAN single point with band energies (14 atoms, 98 k-points, bands at 1 k-point): 11 s on 4 vCPUs (Intel Xeon).", "HSE06 single point with band energies (14 atoms, 98 k-points, bands at 2 k-points): 49 s on 16 vCPUs (Intel Xeon).", "HSE06 single point, 3 runs (cell with vacuum): from 95 s (28 atoms, 12 k-points) to 2.4 min (42 atoms, 4 k-points) on 16 vCPUs (Intel Xeon), summing to 6.0 min.", "Together these used 14 vCPU-hours.", "These runs were for 6 cuts of its faces together."]}}